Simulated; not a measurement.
{"formula": "NiRhIr2", "space_group": "Pmm2", "property": "orbital make-up of the electronic states", "method": {"name": "r²SCAN, with Löwdin's projections of the states", "program": "our DFT code", "known_error": "In our tests on 61 crystals, our DFT code and VASP agreed within 0.05 eV on a centre and 1 point on a share nine times in ten, but another choice of orbitals often changes a share by 10 to 60% of itself, and typically moves a centre by 0.1 eV, or by 0.3 for an early metal's d and 0.7 for a metal's p."}, "notes": ["Our DFT code projects the states on free atoms' orbitals, made orthogonal by Löwdin's method, and our own script averages over energy, so counts and shares are approximate.", "A shell's centre is the mean energy of the middle 80% of its filled states, over all its element's atoms, and its marks are the means around their 10% and 90% points. Its count includes its share of the bonds, so a formally empty shell has one too.", "Energies are from the Fermi level, and states are counted down to −12 eV. A shell may have gaps between its marks, so its centre is a mean and needn't be a level. Weight in a distant band can pull a mark far out, and the centre too.", "Densities of states are of both spins, and are converged to about 5%, except beside narrow peaks and in dips. Those at the Fermi level are averaged over about 0.1 eV, so beside a steep edge they take in its tail.", "The rest of the states lies in shells that aren't named, such as most elements' outer s, or in no orbital, as between the atoms. Most metals' empty p shells aren't projected on, so their neighbours' counts and shares take in part of that weight.", "These states are calculated without spin–orbit coupling, which would split Ir 5d."], "caution": "The crystal's structure or ground state is in some doubt; see the notes after the results.", "structure": {"cell": {"a": 2.69, "b": 3.732, "c": 5.283}, "sites": [["Ni", "1a", 0, 0, 0], ["Rh", "1d", 0.5, 0.5, 0.2446], ["Ir", "1a", 0, 0, 0.5045], ["Ir", "1d", 0.5, 0.5, 0.756]], "relaxed_in": "r²SCAN", "starting_structure": "a calculated one from the Alexandria database"}, "values": {"filled_shells": {"Ni 3d": {"electrons_per_atom": 8.8, "centre_eV": -1.95, "lower_mark_eV": -4.1, "upper_mark_eV": -0.5}, "Rh 4d": {"electrons_per_atom": 8.2, "centre_eV": -3.19, "lower_mark_eV": -5.9, "upper_mark_eV": -0.7}, "Ir 5d": {"electrons_per_atom": 7.8, "centre_eV": -3.95, "lower_mark_eV": -6.6, "upper_mark_eV": -0.9}}, "states_at_the_fermi_level_per_eV_per_atom": 0.96, "mean_states_per_eV_per_atom_in_ranges_from_the_fermi_level": {"−1.5 to 0 eV": 1.34, "−0.3 to 0 eV": 1.1, "0 to 0.3 eV": 1.08, "0 to 1.5 eV": 0.95}, "shares_at_the_fermi_level_percent": {"Ir 5d": 44, "Ni 3d": 28, "Rh 4d": 23, "the rest": 6}, "states_at_the_fermi_level_per_eV_per_atom_of_its_element": {"Ni 3d": 1.07, "Rh 4d": 0.88, "Ir 5d": 0.84}}, "ground_state": {"method": "r²SCAN", "program": "our DFT code", "energy_above_hull_meV_per_atom": 28, "magnetic_order": "antiferromagnetic", "kind_of_order_is_decided_in_this_method": false}, "notes_on_the_results": {"notes": ["Within 1.5 eV of the Fermi level the density of states, per eV and atom and averaged over about 0.1 eV, is highest (1.69) at the lower end of that range. Within 1.5 eV of the Fermi level it is lowest (0.33) at the upper end of that range.", "The remaining notes are on the crystal's structure and ground state.", "The magnetic order is undecided, since the lowest states are too close to rank with confidence. DFT often gives a metal weak moments that the real one lacks, so this one's may not be real."]}, "run_times": {"this_property": ["Our DFT code, r²SCAN single point with density of states (8 atoms, 490 k-points, 2,808-point k-mesh for the density of states, spin-polarised): 91 s on 16 vCPUs (Intel Xeon)."]}}